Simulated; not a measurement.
{"series": "Hf0.5Zr0.5O2 with n Y on cation sites, n Sc on cation sites and n anion vacancies, in a cell of 32 formula units, stress-free", "what_changes": "the number n", "about": "These values are gathered from the members' own records, and the series may have further members that aren't given here. A pair of members is compared in the methods that have both. The methods disagree on it if two put it in opposite orders, each by more than any stated margin, and it's otherwise too close to tell if one is within that margin. Signs are counted likewise. A percentage is null where the mean size is within the margin. Agreement between methods doesn't show that they're right.", "quantities": [{"quantity": "the monoclinic (P2₁/c) phase's energy over the polar phase's, in meV per formula unit", "methods_and_checks": ["DFT, from structures that the learned potential PET-MAD proposed. Each semilocal functional has its own relaxations, and any other method is a single point on those of r²SCAN+rVV10. The nearest checks against measurements follow, for r²SCAN+rVV10. The tetragonal phase's energy over the monoclinic's at 0 K, against the heats of that change in hot HfO2 and ZrO2: 28% too high on 2 values (mark 30%); the change is 98% off. This missed our marks. Whether the dopants with which one lab found a high remanent polarisation (Y, La, Sr, Ba, Nd, Sm and Er) favour polar over monoclinic HfO2, at 6.25%, more than those with a low one (Al, Ga, In, Mg, Co and Ni): 42 of 42 pairs go the right way. This met our marks. The order within either group wasn't tested. Which way HfO2's phases move with more Y, Sr, Ba, Mg or Ce, against experiment: 5 of 6 go the right way. This met our marks. The wrong one is Mg's."], "members": [{"member": "n = 0 (Hf16Zr16O64)", "r²SCAN+rVV10": -38.9, "r²SCAN": -55.7, "PBEsol": -56.4, "LDA": -44.2, "HSE06": -65.6}, {"member": "n = 1 (Hf15Zr15YScO63)", "r²SCAN+rVV10": -33.9, "r²SCAN": -49.5, "PBEsol": -50.3, "LDA": -38.3, "HSE06": -59.9}, {"member": "n = 2 (Hf14Zr14Y2Sc2O62)", "note": "The polar phase isn't kept in LDA. Its own record lists a doubt. The cell that is listed as the polar phase is strongly distorted, and lies 42% of the way to the tetragonal phase.", "r²SCAN": -36.8, "PBEsol": -35.0, "HSE06": -49.8}]}, {"quantity": "the tetragonal (P4₂/nmc) phase's energy over the polar phase's, in meV per formula unit", "methods_and_checks": ["DFT, from structures that the learned potential PET-MAD proposed. Each semilocal functional has its own relaxations, and any other method is a single point on those of r²SCAN+rVV10. The nearest checks against measurements follow, for r²SCAN+rVV10. The tetragonal phase's energy over the monoclinic's at 0 K, against the heats of that change in hot HfO2 and ZrO2: 28% too high on 2 values (mark 30%); the change is 98% off. This missed our marks. Whether the dopants with which one lab found a high remanent polarisation (Y, La, Sr, Ba, Nd, Sm and Er) favour polar over monoclinic HfO2, at 6.25%, more than those with a low one (Al, Ga, In, Mg, Co and Ni): 42 of 42 pairs go the right way. This met our marks. The order within either group wasn't tested. Which way HfO2's phases move with more Y, Sr, Ba, Mg or Ce, against experiment: 5 of 6 go the right way. This met our marks. The wrong one is Mg's."], "members": [{"member": "n = 0 (Hf16Zr16O64)", "r²SCAN+rVV10": 53.9, "r²SCAN": 56.4, "PBEsol": 50.5, "LDA": 39.2, "HSE06": 54.2}, {"member": "n = 1 (Hf15Zr15YScO63)", "note": "Its own record lists a doubt. Of the Hf and Zr that could have eight bonds in the tetragonal cell, fewer keep them in r²SCAN (57%) than in r²SCAN+rVV10 (100%). So that cell has distorted there, and part of the difference between the functionals is one of structure.", "r²SCAN+rVV10": 24.6, "PBEsol": 23.7, "LDA": 9.0, "HSE06": 27.7}, {"member": "n = 2 (Hf14Zr14Y2Sc2O62)", "note": "The polar phase isn't kept in LDA. Its own record lists a doubt. The cell that is listed as the polar phase is strongly distorted, and lies 42% of the way to the tetragonal phase.", "r²SCAN": 1.6, "PBEsol": -3.8, "HSE06": 0.8}]}, {"quantity": "the polar phase's gap, in eV", "methods_and_checks": ["DFT, from structures that the learned potential PET-MAD proposed. Each semilocal functional has its own relaxations, and any other method is a single point on those of r²SCAN+rVV10. The gap counts a defect's level. The nearest checks against measurements follow. The HSE06 gap, against a film of Hf0.5Zr0.5O2: 6% too high on 1 value (mark 10%). This met our marks."], "members": [{"member": "n = 0 (Hf16Zr16O64)", "r²SCAN+rVV10": 4.58, "r²SCAN": 4.58, "PBEsol": 4.03, "LDA": 4.05, "HSE06": 5.72}, {"member": "n = 1 (Hf15Zr15YScO63)", "r²SCAN+rVV10": 3.88, "r²SCAN": 3.96, "PBEsol": 3.5, "LDA": 3.46, "HSE06": 5.04}, {"member": "n = 2 (Hf14Zr14Y2Sc2O62)", "note": "The polar phase isn't kept in LDA. Its own record lists a doubt. The cell that is listed as the polar phase is strongly distorted, and lies 42% of the way to the tetragonal phase.", "r²SCAN+rVV10": 4.3, "r²SCAN": 4.26, "PBEsol": 3.83, "HSE06": 5.46}], "agreement": {"margin": 0.03, "all methods": {"on_each_member's_sign": {"agree": 3, "disagree": 0}, "on_each_pair's_order": {"agree": 3, "disagree": 0}}, "r²SCAN against r²SCAN+rVV10": {"on_each_member's_sign": {"agree": 3, "disagree": 0}, "on_each_pair's_order": {"agree": 3, "disagree": 0}, "mean_difference": 0.0133, "mean_absolute_difference_as_percent_of_the_mean_size": 0.9, "mean_absolute_difference_in_changes_between_members_as_percent_of_their_mean_size": 17.1}, "PBEsol against r²SCAN+rVV10": {"on_each_member's_sign": {"agree": 3, "disagree": 0}, "on_each_pair's_order": {"agree": 3, "disagree": 0}, "mean_difference": -0.467, "mean_absolute_difference_as_percent_of_the_mean_size": 11.0, "mean_absolute_difference_in_changes_between_members_as_percent_of_their_mean_size": 24.3}, "HSE06 against r²SCAN+rVV10": {"on_each_member's_sign": {"agree": 3, "disagree": 0}, "on_each_pair's_order": {"agree": 3, "disagree": 0}, "mean_difference": 1.15, "mean_absolute_difference_as_percent_of_the_mean_size": 27.1, "mean_absolute_difference_in_changes_between_members_as_percent_of_their_mean_size": 2.9}, "LDA against r²SCAN+rVV10": {"on_each_member's_sign": {"agree": 2, "disagree": 0}, "on_each_pair's_order": {"agree": 1, "disagree": 0}, "mean_difference": -0.475, "mean_absolute_difference_as_percent_of_the_mean_size": 11.2, "mean_absolute_difference_in_changes_between_members_as_percent_of_their_mean_size": 15.7}}}, {"quantity": "the barrier to uniform reversal by the tetragonal structure, in meV per formula unit", "methods_and_checks": ["DFT, from structures that the learned potential PET-MAD proposed. Each semilocal functional has its own relaxations, and any other method is a single point on those of r²SCAN+rVV10. A barrier is its top over the starting state, so it leaves out the larger climb from any lower structure on the way. Barriers have no measured values. The nearest checks against measurements follow, for r²SCAN+rVV10. The steepest slope of a uniform reversal's energy against its polarisation, on the route where it's least, against the coercive fields along c of (111) HfO2 films with Ce, Y or Zr: 7.7 times as large on 5 values (mark 50%). This missed our marks. Films switch by nuclei and moving walls."], "members": [{"member": "n = 0 (Hf16Zr16O64)", "r²SCAN+rVV10": 62.2, "r²SCAN": 61.1, "PBEsol": 59.2, "LDA": 56.9, "HSE06": 59.4}, {"member": "n = 1 (Hf15Zr15YScO63)", "r²SCAN+rVV10": 47.1, "r²SCAN": 47.9, "PBEsol": 45.1, "LDA": 41.1, "HSE06": 45.8}, {"member": "n = 2 (Hf14Zr14Y2Sc2O62)", "note": "The polar phase isn't kept in LDA. Its own record lists a doubt. The cell that is listed as the polar phase is strongly distorted, and lies 42% of the way to the tetragonal phase. The free path reaches the same state as the route by the tetragonal structure over a lower top whose rows are also in step, so that band's barrier may be only an upper bound. The rest of the free path needn't be uniform, though.", "r²SCAN": 24.6, "PBEsol": 23.2, "HSE06": 23.1}]}, {"quantity": "the barrier to uniform reversal across the cation planes, in meV per formula unit", "methods_and_checks": ["DFT, from structures that the learned potential PET-MAD proposed. Each semilocal functional has its own relaxations, and any other method is a single point on those of r²SCAN+rVV10. A barrier is its top over the starting state, so it leaves out the larger climb from any lower structure on the way. Barriers have no measured values. The nearest checks against measurements follow, for r²SCAN+rVV10. The steepest slope of a uniform reversal's energy against its polarisation, on the route where it's least, against the coercive fields along c of (111) HfO2 films with Ce, Y or Zr: 7.7 times as large on 5 values (mark 50%). This missed our marks. Films switch by nuclei and moving walls."], "members": [{"member": "n = 0 (Hf16Zr16O64)", "r²SCAN+rVV10": 148.2, "r²SCAN": 161.8, "PBEsol": 152.4, "LDA": 148.3, "HSE06": 181.5}, {"member": "n = 1 (Hf15Zr15YScO63)", "r²SCAN+rVV10": 149.1, "r²SCAN": 160.0, "PBEsol": 150.3, "LDA": 147.8, "HSE06": 178.3}, {"member": "n = 2 (Hf14Zr14Y2Sc2O62)", "note": "The polar phase isn't kept in LDA. Its own record lists a doubt. The cell that is listed as the polar phase is strongly distorted, and lies 42% of the way to the tetragonal phase.", "r²SCAN": 177.5, "PBEsol": 171.3, "HSE06": 190.9}]}, {"quantity": "the barrier on the lowest free path found, in meV per formula unit", "methods_and_checks": ["DFT, from structures that the learned potential PET-MAD proposed. Each semilocal functional has its own relaxations, and any other method is a single point on those of r²SCAN+rVV10. A barrier is its top over the starting state, so it leaves out the larger climb from any lower structure on the way. On a free path the rows of atoms needn't reverse in step, so its barrier depends on the cell's size. The main method is r²SCAN+rVV10. The other methods have only the saddle that is highest in the main one. Barriers have no measured values. The nearest checks against measurements follow, for r²SCAN+rVV10. The steepest slope of a uniform reversal's energy against its polarisation, on the route where it's least, against the coercive fields along c of (111) HfO2 films with Ce, Y or Zr: 7.7 times as large on 5 values (mark 50%). This missed our marks. Films switch by nuclei and moving walls."], "members": [{"member": "n = 0 (Hf16Zr16O64)", "r²SCAN+rVV10": 56.8, "r²SCAN": 61.4, "PBEsol": 56.3, "LDA": 55.9}, {"member": "n = 1 (Hf15Zr15YScO63)", "r²SCAN+rVV10": 42.4, "r²SCAN": 43.3, "PBEsol": 40.2, "LDA": 35.6, "HSE06": 41.1}, {"member": "n = 2 (Hf14Zr14Y2Sc2O62)", "note": "The polar phase isn't kept in LDA. Its rows are in step at its top. Its own record lists a doubt. The cell that is listed as the polar phase is strongly distorted, and lies 42% of the way to the tetragonal phase.", "r²SCAN": 18.3, "PBEsol": 17.3, "HSE06": 16.8}]}, {"quantity": "the polarisation that reverses by the tetragonal structure, in μC/cm²", "methods_and_checks": ["DFT, from structures that the learned potential PET-MAD proposed. Each semilocal functional has its own relaxations, and any other method is a single point on those of r²SCAN+rVV10. The nearest checks against measurements follow, for r²SCAN+rVV10. The polarisation by the tetragonal route, against spontaneous ones inferred from Y-doped HfO2 films: 12% off on 3 values (mark 20%). This met our marks. That polarisation, against √3 times the remanent one of (111) HfO2 films with Ce, Y or Zr: 2.1 times as large on 5 values (mark 20%); the changes are 46% off; 2 of 2 go the right way. This missed our marks. A remanent value counts only the part of a film that is polar and switches."], "members": [{"member": "n = 0 (Hf16Zr16O64)", "r²SCAN+rVV10": 53.8, "r²SCAN": 52.0, "PBEsol": 54.5, "LDA": 56.7}, {"member": "n = 1 (Hf15Zr15YScO63)", "r²SCAN+rVV10": 49.6, "r²SCAN": 48.0, "PBEsol": 50.3, "LDA": 52.2}, {"member": "n = 2 (Hf14Zr14Y2Sc2O62)", "note": "The polar phase isn't kept in LDA. Its own record lists a doubt. The cell that is listed as the polar phase is strongly distorted, and lies 42% of the way to the tetragonal phase.", "r²SCAN": 36.6, "PBEsol": 36.9}]}, {"quantity": "the polarisation that reverses across the cation planes, in μC/cm²", "methods_and_checks": ["DFT, from structures that the learned potential PET-MAD proposed. Each semilocal functional has its own relaxations, and any other method is a single point on those of r²SCAN+rVV10. The nearest checks against measurements follow, for r²SCAN+rVV10. The polarisation by the tetragonal route, against spontaneous ones inferred from Y-doped HfO2 films: 12% off on 3 values (mark 20%). This met our marks. That polarisation, against √3 times the remanent one of (111) HfO2 films with Ce, Y or Zr: 2.1 times as large on 5 values (mark 20%); the changes are 46% off; 2 of 2 go the right way. This missed our marks. A remanent value counts only the part of a film that is polar and switches."], "members": [{"member": "n = 0 (Hf16Zr16O64)", "r²SCAN+rVV10": 67.3, "r²SCAN": 68.5, "PBEsol": 67.0, "LDA": 66.7}, {"member": "n = 1 (Hf15Zr15YScO63)", "r²SCAN+rVV10": 66.6, "r²SCAN": 67.7, "PBEsol": 66.4, "LDA": 66.4}, {"member": "n = 2 (Hf14Zr14Y2Sc2O62)", "note": "The polar phase isn't kept in LDA. Its own record lists a doubt. The cell that is listed as the polar phase is strongly distorted, and lies 42% of the way to the tetragonal phase.", "r²SCAN": 76.2, "PBEsol": 77.1}]}]}